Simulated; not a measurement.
{"formula": "(NH4)2PO2NH2S", "space_group": "P-1", "property": "orbital make-up of the electronic states", "method": {"name": "r²SCAN+rVV10, with Löwdin's projections of the states", "program": "our DFT code", "known_error": "In our tests on 61 crystals, our DFT code and VASP agreed within 0.05 eV on a centre and 1 point on a share nine times in ten, but another choice of orbitals often changes a share by 10 to 60% of itself, and typically moves a centre by 0.1 eV, or by 0.3 for an early metal's d and 0.7 for a metal's p."}, "notes": ["Our DFT code projects the states on free atoms' orbitals, made orthogonal by Löwdin's method, and our own script averages over energy, so counts and shares are approximate.", "A shell's centre is the mean energy of the middle 80% of its filled states, over all its element's atoms, and its marks are the means around their 10% and 90% points. Its count includes its share of the bonds, so a formally empty shell has one too.", "What a shell has below the lowest energy that is counted, as in the 2s bands of N, O and F, is left out, so its count can be short.", "Energies are from the valence-band top, and states are counted down to −12 eV. A shell may have gaps between its marks, so its centre is a mean and needn't be a level. Weight in a distant band can pull a mark far out, and the centre too.", "The shares of the highest filled and the lowest empty state are means over any states that are degenerate with them. Those within 0.3 eV can differ, since a flatter band nearby can outweigh that state.", "The remaining notes are on the crystal's structure and ground state.", "In a crystal of molecules, the gap in r²SCAN+rVV10 was typically 35 to 45% narrower than by G₀W₀ in our tests."], "caution": "Some of these results are doubtful; see the notes after them.", "structure": {"cell": {"a": 6.534, "b": 6.896, "c": 7.423, "alpha": 94.17, "beta": 107.76, "gamma": 89.16}, "sites": [["P", "2i", 0.1625, 0.2984, 0.237], ["O", "2i", 0.156, 0.2182, 0.4223], ["O", "2i", 0.2374, 0.5097, 0.259], ["N", "2i", 0.0963, 0.702, 0.8999], ["N", "2i", 0.2317, 0.8293, 0.5054], ["N", "2i", 0.3607, 0.4042, 0.7741], ["H", "2i", 0.0945, 0.8083, 0.5456], ["H", "2i", 0.1599, 0.8395, 0.9355], ["H", "2i", 0.1174, 0.6395, 0.0254], ["H", "2i", 0.2183, 0.9625, 0.4469], ["H", "2i", 0.2413, 0.7141, 0.41], ["H", "2i", 0.2809, 0.3376, 0.6408], ["H", "2i", 0.2729, 0.5222, 0.8056], ["H", "2i", 0.3667, 0.8347, 0.6246], ["H", "2i", 0.3728, 0.3062, 0.8766], ["H", "2i", 0.4876, 0.5522, 0.2266], ["S", "2i", 0.3471, 0.1256, 0.1168]], "relaxed_in": "r²SCAN+rVV10", "starting_structure": "a measured one from the Crystallography Open Database"}, "values": {"filled_shells": {"P 3p": {"electrons_per_atom": 1.3, "centre_eV": -5.33, "lower_mark_eV": -7.9, "upper_mark_eV": -3.0}, "O 2p": {"electrons_per_atom": 5.0, "centre_eV": -3.17, "lower_mark_eV": -6.8, "upper_mark_eV": -1.5}, "N 2p": {"electrons_per_atom": 4.3, "centre_eV": -6.87, "lower_mark_eV": -8.4, "upper_mark_eV": -2.0}, "H 1s": {"electrons_per_atom": 0.5, "centre_eV": -7.8, "lower_mark_eV": -8.5, "upper_mark_eV": -5.9}, "S 3p": {"electrons_per_atom": 4.8, "centre_eV": -0.97, "lower_mark_eV": -4.2, "upper_mark_eV": -0.1}}, "shares_within_0.3_eV_of_the_valence_band_top_percent": {"S 3p": 75, "N 2p": 11, "O 2p": 10, "H 1s": 1, "P 3p": 1, "the rest": 2}, "shares_within_0.3_eV_of_the_conduction_band_bottom_percent": {"H 1s": 50, "S 3p": 1, "N 2p": 1, "P 3p": 1, "the rest": 47}, "shares_of_the_highest_filled_state_percent": {"S 3p": 70, "N 2p": 18, "O 2p": 10, "H 1s": 1, "P 3p": 1, "the rest": 1}, "shares_of_the_lowest_empty_state_percent": {"H 1s": 51, "S 3p": 1, "the rest": 48}}, "ground_state": {"method": "r²SCAN+rVV10", "program": "our DFT code", "energy_above_hull_meV_per_atom": 0, "magnetic_order": "none"}, "notes_on_the_results": {"notes": ["The rest of the states lies in shells that aren't named, such as most elements' outer s, or in no orbital, as between the atoms. At the conduction-band bottom it is so large that the named shells are a poor description."]}, "run_times": {"this_property": ["Our DFT code, r²SCAN+rVV10 single point with density of states (34 atoms, 4×4×4 k-mesh, 576-point k-mesh for the density of states): 46 s on 16 vCPUs (AMD EPYC)."]}}